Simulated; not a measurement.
{"formula": "Y3CuSiS7", "space_group": "P6_3", "property": "Pockels effect", "method": {"name": "r²SCAN perturbation theory for χ⁽²⁾, the Raman tensors, the Born charges and the vibrations at Γ, in a clamped cell at 0 K and at low optical frequency", "program": "The DFT code, with our own scripts for combining those by Veithen, Gonze and Ghosez's formula", "known_error": "In our tests on ten bulk crystals with gaps over 1.5 eV in r²SCAN, a main entry was typically 16% from the measured one and 0.6 to 1.3 times it, but three or four times off against films of AlN and GaN, and other entries were rougher."}, "notes": ["r is in Voigt's notation, with x along a and z along c. Symmetry gives the entries that aren't listed, and all change sign in the inverted crystal.", "Each largest value is over all polarisations of the light and directions of the field. The field's sense, which isn't given, is the one that makes r positive, and its parts' signs follow that.", "A field E changes the refractive index n by −n³rE/2.", "Copper's filled 3d levels lie too high in r²SCAN, which often makes the gap far too narrow, so the electrons' response may be several times too large.", "The remaining notes are on the crystal's structure and ground state.", "r²SCAN puts Cu's and Ag's filled d levels too high, so such a compound's gap is typically 0.6 to 1.1 eV too narrow, and can close."], "structure": {"cell": {"a": 9.887, "c": 5.704}, "sites": [["Y", "6c", 0.1291, 0.3574, 0], ["Cu", "2a", 0, 0, 0.4558], ["Si", "2b", "1/3", "2/3", 0.5892], ["S", "2b", "1/3", "2/3", 0.2209], ["S", "6c", 0.0941, 0.2565, 0.4713], ["S", "6c", 0.1072, 0.5835, 0.7375]], "relaxed_in": "r²SCAN", "starting_structure": "a calculated one from the Materials Project"}, "values": {"largest_r_pm_per_V": 1.46, "largest_n3r_pm_per_V": 24.9, "largest_n3r_over_the_permittivity_along_the_field_pm_per_V": 1.47, "of_the_largest_r": {"light_polarised": "along c", "field": "along c", "electrons_part_pm_per_V": 0.55, "ions_part_pm_per_V": 0.9, "clamped_permittivity_along_the_field": 17.0, "vibrations_that_give_most": [{"frequency_cm-1": 172, "part_pm_per_V": 1.08, "kinetic_energy": "51% on S and 43% on Y"}, {"frequency_cm-1": 201, "part_pm_per_V": -0.37, "kinetic_energy": "77% on Y and 21% on S"}]}, "r_pm_per_V": {"r33": -1.46, "r13": 0.88, "r51": 0.08, "r41": -0.02}, "electrons_parts_pm_per_V": {"r33": -0.55, "r13": -0.02, "r51": -0.02, "r41": 0.0}, "ions_parts_pm_per_V": {"r33": -0.9, "r13": 0.9, "r51": 0.1, "r41": -0.02}, "refractive_indices_for_light_polarised": {"across c": 2.635, "along c": 2.575}}, "ground_state": {"method": "r²SCAN", "program": "dft", "energy_above_hull_meV_per_atom": 0, "magnetic_order": "none"}, "notes_on_the_results": {"notes": ["The electrons' response keeps r²SCAN's own gap, which is about 2.1 eV on its k-mesh, though a mesh can miss the band edges. The cell is clamped, as above its acoustic resonances, so the part that a piezoelectric strain adds is left out.", "The product n³r is largest for about the same light and field as r.", "The ratio of n³r to the clamped permittivity along the field is largest for about the same light and field as r."]}, "run_times": {"this_property": ["r²SCAN DFPT Raman tensors and χ⁽²⁾ with their ground state (24 atoms, 36 k-points, further k-points of its own for the field's response): 4.0 min on 16 vCPUs (AMD EPYC).", "r²SCAN DFPT Γ-point phonons, permittivity and Born charges with their ground state (24 atoms, 45 k-points, further k-points of its own for the field's response): 1.9 min on 16 vCPUs (AMD EPYC).", "Together these used 94 vCPU-minutes."]}}